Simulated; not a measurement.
{"formula": "Rb2NaAmF6", "space_group": "I4/m", "property": "relaxed structure and formation energy", "method": {"name": "r²SCAN", "program": "dft", "known_error": "On compounds of Pa to Cm in our tests, with or without rVV10, it missed over 50 measured formation enthalpies by 0.07 to 0.08 eV per atom and 147 volumes by 2.2% on average."}, "notes": ["DFT took every step of the relaxation. No distortion of lower symmetry was looked for, except any that an order of spins or orbitals brings, so the crystal may be unstable against one.", "The values with spin–orbit coupling rest on a further run, with no atom moved and the spins started along c. All the others leave it out. With Pa to Cm we haven't tested the coupling's effect on the formation energy against measurement, and it can differ much between functionals and between programs.", "The hull is built from a list of measured and predicted phases of these elements, in the same method. Most of those were relaxed by a learned potential and then loosely by DFT, which in a few left the potential's cell as it was.", "In our tests the cohesive energies of Th to Cm missed by up to 1 eV per atom.", "The density takes Am's mass number as 243.", "A label such as F1 counts that element's sites, in the structure's order.", "Nearly all the compounds of Am from which the hull is built are copies of like elements' compounds, so a missing competing phase is likelier than usual.", "A partly filled 5f shell has several states in r²SCAN, and a calculation can end in one that is up to 0.1 eV per atom above the lowest, with another gap and another ranking of the magnetic orders. In our tests against measurement, r²SCAN bound trivalent americium too weakly, by about 0.8 eV for each Am atom, and tetravalent by 0.4. So it can make americium divalent where it really isn't.", "The moments on americium are the spins alone, without the orbital moment. In trivalent americium, the usual kind, the orbital moment cancels the spin, so americium may really have no moment.", "Americium has no stable isotope, so this crystal is radioactive.", "With spin–orbit coupling a gap in r²SCAN is usually too narrow, so it needn't be nearer the real one than the gap without.", "r²SCAN can choose the wrong magnetic order, or give one to a crystal that really has none."], "caution": "Some of these results are doubtful; see the notes after them.", "structure": {"cell": {"a": 6.28, "c": 9.194}, "sites": [["Rb", "4d", 0, 0.5, 0.25], ["Na", "2a", 0, 0, 0], ["Am", "2b", 0, 0, 0.5], ["F", "4e", 0, 0, 0.2498], ["F", "8h", 0.1991, 0.3035, 0]], "relaxed_in": "r²SCAN", "before_relaxation": {"source": "a guess, made by putting other elements into another crystal's structure, with its cell estimated from like compounds, by learned potentials and a fit to DFT's volumes", "space_group": "I4/m", "cell": {"a": 6.314, "c": 9.063}, "sites": [["Rb", "4d", 0, 0.5, 0.25], ["Na", "2a", 0, 0, 0], ["Am", "2b", 0, 0, 0.5], ["F", "4e", 0, 0, 0.2517], ["F", "8h", 0.2024, 0.3069, 0]]}}, "values": {"formation_energy_eV_per_atom": -3.347, "energy_above_hull_meV_per_atom": 46, "cohesive_energy_eV_per_atom": 4.36, "band_gap_eV": 0.78, "gap_is_direct": true, "least_direct_gap_eV": 0.78, "density_g_per_cm3": 5.05, "volume_Å3_per_atom": 18.13, "magnetic_order": "ferromagnetic", "kind_of_order_is_decided_in_this_method": false, "net_moment_μB_per_formula_unit": 6.0, "formation_energy_with_spin_orbit_eV_per_atom": -3.362, "band_gap_with_spin_orbit_eV": 0.67, "dimensions_of_bonding": 3, "is_polar": false, "nearest_neighbours_Å": {"Am–F": 2.26, "Na–F": 2.28, "Rb–F": 2.89}, "neighbours": {"Rb": "12 F (4 at 2.89, 4 at 3.14 and 4 at 3.53 Å) [distorted RbF₁₂ cuboctahedron]", "Na": "6 F (4 at 2.28 and 2 at 2.30 Å) [NaF₆ octahedron]", "Am": "6 F (4 at 2.26 and 2 at 2.30 Å) [AmF₆ octahedron]", "F1": "1 Na at 2.30 Å, 1 Am at 2.30 Å and 4 Rb at 3.14 Å", "F2": "1 Am at 2.26 Å, 1 Na at 2.28 Å and 4 Rb (2 at 2.89 and 2 at 3.53 Å)"}, "shortest_distances_of_other_pairs_Å": {"Rb–Na": 3.89, "Rb–Am": 3.89}, "lowest_mixture_of_other_formulas": [{"formula": "Rb2AmF5", "space_group": "Pnma", "share_of_atoms": 0.8, "formation_energy_eV_per_atom": -3.503, "structure_is_by_analogy": true}, {"formula": "NaF", "space_group": "Fm-3m", "share_of_atoms": 0.2, "formation_energy_eV_per_atom": -2.951, "structure_is_from": "the Materials Project"}], "energy_above_that_mixture_meV_per_atom": 46}, "notes_on_the_results": {"notes": ["The lowest orders that were compared lie within 1 meV per magnetic atom of each other, so in this method the crystal would order only below about 10 K, if at all, unless other pairs of spins couple more strongly.", "Through its 6 F, Na shares corners with 6 Am. Through its 6 F, Am shares corners with 6 Na. That count leaves out Rb.", "The formation energy is relative to bcc Rb, bcc Na, distorted double hcp Am (antiferromagnetic in r²SCAN, unlike the real metal) and F₂ molecules.", "Another structure of this formula, one built by analogy with a form of Rb₂NaSmF₆, in space group Fm-3m, lies 8 meV per atom above the crystal.", "The relaxed crystal is itself among the listed phases, one built by analogy with a form of Rb₂NaHoF₆.", "The magnetic order is undecided, since the lowest states are too close to rank with confidence.", "A distortion to a lower symmetry strains the crystal by up to 1.3% and shifts atoms by up to 0.03 Å, which is averaged out in the structure that is given.", "The band gap is direct, at a point near k = (0.15, 0.44, 0). Both edges of the gap belong to the majority spin. The valence bands are as high at Γ, to within 0.01 eV. The conduction bands are as low at a point near k = (0.08, 0.58, 0), to within 0.01 eV. r²SCAN puts the filled 5f levels of americium too high and the empty ones too low, so the real gap may be much wider than r²SCAN's, as it was by 1.5 to 2 eV in our tests of three dioxides. Here k is in the reciprocal axes of the conventional cell."]}, "run_times": {"relaxation_and_ground_state": ["r²SCAN single point, 9 runs (10 atoms, spin-polarised): from 9 s (4×4×4 k-mesh) to 91 s (5×5×5 k-mesh, light settings) on 4 vCPUs, summing to 6.5 min.", "r²SCAN single point, 11 runs (spin-polarised): from 19 s (20 atoms, 64 k-points, light settings) to 74 s (20 atoms, 108 k-points, light settings) on 16 vCPUs (Intel Xeon), summing to 5.9 min.", "r²SCAN relaxation, 3 runs (spin-polarised): from 30 s (10 atoms, 6×6×6 k-mesh, 6 steps) to 1.9 min (10 atoms, 5×5×5 k-mesh, 13 steps) on 16 vCPUs (Intel Xeon), summing to 3.9 min.", "r²SCAN single point with band energies, 2 runs (10 atoms, 192 k-points, spin-polarised): 30 s (bands at 30 k-points) and 43 s (bands at 170 k-points) on 16 vCPUs (Intel Xeon).", "r²SCAN single point with band energies (10 atoms, 4×4×4 k-mesh, bands at 18 k-points, spin-polarised): 47 s on 4 vCPUs (Intel Xeon).", "r²SCAN+SOC single point with band energies, 2 runs (10 atoms, 4×4×4 k-mesh): 60 s (bands at 18 k-points) and 2.0 min (with a search for the band edges over many further k-points) on 16 vCPUs (Intel Xeon).", "Together these used 4.2 vCPU-hours."]}}